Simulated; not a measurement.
{"formula": "CsInCl4", "space_group": "I4_1/a", "property": "refractive index and optical absorption", "method": {"name": "r²SCAN+rVV10 by independent particles, moved to HSE06's gap, without excitons, local fields, phonons or spin–orbit coupling", "program": "dft", "known_error": "In our tests on 54 crystals with direct gaps over 1.2 eV, it missed the refractive index measured below the gap by 3% on average, while Abbe numbers were about a quarter too high, and absorption near the edge was often only half the measured."}, "notes": ["The onsets rest on HSE06's gap, which is too narrow in such halides, and leave out excitons, which lower a real edge and so take back part of that error. In our tests on five, that gap lay from 1.5 eV under the measured edge of absorption to 0.3 above it.", "The remaining notes are on the crystal's structure and ground state.", "The gap of a halide in r²SCAN+rVV10 is typically 25 to 35% too narrow, by our tests."], "values": {"refractive_index_at_long_wavelengths": 1.65, "electronic_permittivity": 2.71, "refractive_index_at_589_nm": 1.67, "birefringence_at_long_wavelengths": 0.004, "birefringence_at_589_nm": 0.004, "abbe_number": 40, "onset_of_direct_absorption_at_1_per_μm_eV": 5.31, "onset_above_band_gap_eV": 0.03, "onset_of_direct_absorption_at_10_per_μm_eV": 5.73, "direct_absorption_at_589_nm_per_μm": 0, "efficiency_of_an_ideal_solar_cell_0.5_μm_thick_by_direct_absorption_percent": 0.0}, "structure": {"origin_choice": 2, "cell": {"a": 7.247, "c": 15.784}, "sites": [["Cs", "4a", 0, 0.25, 0.125], ["In", "4b", 0, 0.25, 0.625], ["Cl", "16f", 0.1527, 0.0249, 0.7095]], "relaxed_in": "r²SCAN+rVV10", "starting_structure": "a calculated one from the Open Quantum Materials Database"}, "ground_state": {"method": "r²SCAN+rVV10", "program": "dft", "energy_above_hull_meV_per_atom": 64, "magnetic_order": "none"}, "notes_on_the_results": {"notes": ["Every transition is moved up by 0.89 eV, which makes the least direct gap 5.28 eV, as in HSE06. That is also its band gap.", "The transition across r²SCAN+rVV10's least direct gap, at Γ, is allowed: its Kane energy 2|p|²/m is 1.52 eV, as a mean over polarisations (2.3 across c and 0.00 along c). That is summed over the 2 transitions within about 0.03 eV of the lowest. Another strong transition lies only 0.07 eV higher, and isn't counted.", "The polarisations' onsets lie close together: their spread, from where one reaches 1 per μm to where all do, is 0.06 eV.", "Up to 12 eV, the mean ε₂, smoothed by 0.1 eV, has 5 peaks, of which the lowest in energy and the most prominent are 1.3 at 6.0 eV, 1.5 at 6.7 eV, 2.9 at 7.6 eV and 4.1 at 9.3 eV.", "The remaining notes are on the crystal's structure and ground state.", "Another structure of this formula, one built by analogy with a form of CsInI₄, in space group P2_1/c, lies 9 meV per atom below the crystal."]}, "run_times": {"this_property": ["HSE06 single point with band energies (12 atoms, 16 k-points, bands at 2 k-points): 14 s on 16 vCPUs (AMD EPYC).", "r²SCAN+rVV10 single point with independent-particle optics (12 atoms, 4×4×4 k-mesh, 121 bands, k·p interpolation between the k-points): 49 s on 4 vCPUs (AMD EPYC).", "r²SCAN+rVV10 single point with independent-particle optics (12 atoms, 4×4×4 k-mesh, 1 k-point for the optics, 34 empty bands): 34 s on 4 vCPUs (AMD EPYC).", "Together these used 9.3 vCPU-minutes."]}}